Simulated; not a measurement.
{"material": "Pnma SrHfO₃(001) on monolayer WSe₂", "what": "A dielectric film's permittivity, and the inverse capacitance of its ideal interface, calculated in r²SCAN+rVV10", "check_against_measurements": "The interface capacitance from this method failed its check against measurements, so it is only an ideal, abrupt interface's and shouldn't be taken for a real device's. On six measured capacitors it did worse than guessing, being about 60 m²/F too low for two of amorphous Al₂O₃, for which sapphire stood in, and from 7 too low to 9 too high for the others. The permittivities were far better than guessing, but also missed the bars that were set beforehand: the static one through a few crystals with soft modes, and the electronic one narrowly.", "cell": {"method": "Both lattices are from r²SCAN+rVV10 in VASP, and the channel is strained to fit the film. This is the pair's smallest fit, whose faces needn't be those that would grow. The learned potential PET-MAD, with D3's dispersion, relaxed 32 placings and chose the endings and how the two lie, on a thicker channel that was then cut to one layer. r²SCAN+rVV10 in our DFT code then relaxed the stack to 0.01 eV/Å, within any symmetry that it nearly had, and with the channel's furthest plane of atoms held where that potential left it. The DFT runs have no spin. It wasn't searched for unstable modes, and nothing tests whether the two would react.", "film": {"bulk_lattice_lengths_A": [5.779, 8.146, 5.761], "atoms": 180, "thickness_between_outer_atoms_A": 24.8, "plane_at_the_interface_before_relaxing": "4 O"}, "channel": {"bulk_lattice_lengths_A": [3.299, 3.299, 13.083], "atoms": 30, "thickness_between_outer_atoms_A": 3.4, "plane_at_the_interface_before_relaxing": "10 Se", "strain_in_the_plane": "+1.1% and −1.2%"}, "shortest_distance_across": "3.05 Å, from the channel's Se to the film's O"}, "warnings": ["The film meets the channel with a bare cut of its crystal, whose atoms lack neighbours. A real, passivated face may lie further off, and each Å of vacuum adds 11.3 m²/F."], "definitions": "The permittivity is along the film's normal. For a film of thickness t, 1/C per area is t/(ε ε₀) plus this one interface's inverse capacitance, and a capacitor's other interface adds its own. t counts from where the film would begin if all its atoms had the density of its middle, and each Å by which that plane is moved into the film adds 11.29/ε m²/F. A negative value only means that the film acts thinner than t. The added oxide thickness is the same quantity in Å of SiO₂. The channel's quantum capacitance is left out, and is a further term in series, which can be far larger. Here t counts from 2.06 Å above the channel's highest atom. Our DFT code's own output counts t from the input's dielectric_boundary, midway between the two sides, so it prints another value.", "with_relaxed_ions": {"method": "r²SCAN+rVV10, on 6×3 k-points with 0.026 eV of Fermi–Dirac smearing. A charged sheet over the film draws in 3×10¹² electrons per cm², and the values come from a straight line through the potential's change in the film. The ions relax in its field, at 0 K, with the film free along its normal and in shear but clamped in its plane. Constant forces cancel those that the first relaxation left.", "program": "Our DFT code (PAW, 500 eV)", "known_error": "The permittivity was a median of 4% from measurements at room temperature, on 39 crystals, but four of the five measured above 30 came out 18 to 110% too high. The inverse capacitance failed its check, and in trials on about 40 stacks a thicker film, a tighter relaxation or an electrode's finer k-mesh moved it by up to 0.8 m²/F, but for one that then fell into another structure.", "errors_from_the_lines_bend_and_any_leak_alone": {"permittivity": 0.2, "inverse_capacitance_m2_per_F": 0.04}, "static_permittivity": 26.0, "inverse_interface_capacitance_m2_per_F": 5.4, "added_oxide_thickness_A": 1.9}, "with_frozen_ions": {"method": "r²SCAN+rVV10, on 6×3 k-points with 0.026 eV of Fermi–Dirac smearing. A charged sheet over the film draws in 3×10¹² electrons per cm², and the values come from a straight line through the potential's change in the film. The ions are frozen.", "program": "Our DFT code (PAW, 500 eV)", "known_error": "The permittivity was 5% too high on average, against 36 measured crystals. This inverse capacitance wasn't compared with measurements. A k-mesh twice as fine moved it by up to 0.3 m²/F on ten electrodes. VASP repeated it within 0.5 on five of the six stacks that had a value in both codes.", "errors_from_the_lines_bend_and_any_leak_alone": {"permittivity": 0.0003, "inverse_capacitance_m2_per_F": 0.003}, "electronic_permittivity": 4.13, "inverse_interface_capacitance_m2_per_F": 8.1, "added_oxide_thickness_A": 2.8}, "bulk_crystal": {"method": "The dielectric response of the film's bulk crystal in r²SCAN+rVV10, along the film's normal, at 0 K and in a fixed cell", "program": "our DFT code", "known_error": "Against measurements, the electronic value was 5% too high on average (41 crystals). The static one was a median of 5% off (43), but up to 60% too high where a mode is soft, and over three times too high in rutile.", "pressure_at_this_lattice_GPa": -0.3, "static_permittivity": 25.9, "electronic_permittivity": 4.13}, "structure": {"about": "As relaxed above. The first 180 atoms are the film's.", "cell_in_the_plane_A": [[5.779, 0.0], [0.0, 16.293]], "symbols": "O O O Sr Hf Hf Sr O O O O O O Sr Hf Hf Sr O O O O O O Sr Hf Hf Sr O O O O O O Sr Hf Hf Sr O O O O O O Sr Hf Hf Sr O O O O O O Sr Hf Hf Sr O O O O O O Sr Hf Hf Sr O O O O O O Sr Hf Hf Sr O O O O O O Sr Hf Hf Sr O O O O O O Sr Hf Hf Sr O O O O O O Sr Hf Hf Sr O O O O O O Sr Hf Hf Sr O O O O O O Sr Hf Hf Sr O O O O O O Sr Hf Hf Sr O O O O O O Sr Hf Hf Sr O O O O O O Sr Hf Hf Sr O O O O O O Sr Hf Hf Sr O O O O O O Sr Hf Hf Sr O O O Se W Se Se W Se Se W Se Se W Se Se W Se Se W Se Se W Se Se W Se Se W Se Se W Se", "positions_A": "1.89 4.03 36.86; 1.89 0.05 36.86; 5.58 6.12 36.31; 3.04 2.04 36.00; 0.23 16.25 35.88; 0.23 4.13 35.88; 3.03 6.12 36.18; 5.63 2.04 35.89; 4.11 4.25 34.76; 4.11 7.98 34.76; 1.13 4.32 34.16; 1.13 7.92 34.16; 2.73 2.04 33.47; 5.60 6.12 33.05; 2.93 0.02 33.10; 2.93 4.07 33.10; 0.15 2.04 33.05; 3.00 6.12 32.73; 4.54 3.78 31.84; 4.54 0.30 31.84; 1.67 3.80 31.42; 1.67 0.28 31.42; 0.08 6.12 30.58; 3.06 2.04 30.23; 0.03 0.01 30.19; 0.03 4.08 30.19; 2.76 6.12 30.18; 5.71 2.04 29.80; 4.15 4.37 28.95; 4.15 7.86 28.96; 1.26 4.38 28.55; 1.26 7.85 28.56; 2.81 2.04 27.72; 5.63 6.12 27.35; 2.91 0.01 27.32; 2.91 4.08 27.32; 0.17 2.04 27.28; 2.99 6.12 26.92; 4.54 3.78 26.07; 4.54 0.31 26.07; 1.65 3.78 25.69; 1.65 0.31 25.69; 0.10 6.12 24.84; 3.06 2.04 24.47; 0.02 0.01 24.44; 0.02 4.08 24.44; 2.75 6.12 24.41; 5.71 2.04 24.04; 4.16 4.38 23.20; 4.16 7.85 23.20; 1.27 4.38 22.81; 1.27 7.85 22.81; 2.82 2.04 21.97; 5.64 6.12 21.60; 2.91 0.01 21.56; 2.91 4.08 21.56; 0.18 2.04 21.53; 3.00 6.12 21.16; 4.56 3.78 20.33; 4.56 0.30 20.33; 1.66 3.79 19.93; 1.66 0.30 19.93; 0.11 6.12 19.08; 3.06 2.04 18.70; 0.01 0.00 18.69; 0.01 4.08 18.69; 2.76 6.12 18.66; 5.73 2.04 18.30; 4.13 4.35 17.48; 4.14 7.88 17.47; 1.27 4.37 17.04; 1.28 7.86 17.06; 2.82 2.04 16.15; 5.66 6.13 15.84; 2.89 16.29 15.79; 2.89 4.09 15.79; 0.22 2.04 15.84; 3.08 6.12 15.42; 4.71 3.86 14.74; 4.71 0.22 14.74; 1.72 3.92 14.11; 1.72 0.17 14.11; 0.18 6.12 13.01; 2.79 2.04 12.68; 5.60 0.04 13.02; 5.60 4.04 13.02; 2.76 6.12 12.89; 0.23 2.04 12.62; 3.94 4.14 12.04; 3.90 8.11 12.04; 1.89 12.18 36.86; 1.89 8.20 36.86; 5.58 14.26 36.31; 3.04 10.19 36.00; 0.23 8.11 35.88; 0.23 12.27 35.88; 3.03 14.26 36.18; 5.63 10.19 35.89; 4.11 12.40 34.76; 4.11 16.13 34.76; 1.13 12.46 34.16; 1.13 16.06 34.16; 2.73 10.19 33.47; 5.60 14.26 33.05; 2.93 8.16 33.10; 2.93 12.22 33.10; 0.15 10.19 33.05; 3.00 14.26 32.73; 4.54 11.93 31.84; 4.54 8.45 31.84; 1.67 11.95 31.42; 1.67 8.43 31.42; 0.08 14.26 30.58; 3.06 10.19 30.23; 0.03 8.16 30.19; 0.03 12.22 30.19; 2.76 14.26 30.18; 5.71 10.19 29.80; 4.15 12.52 28.96; 4.15 16.01 28.95; 1.26 12.52 28.56; 1.26 16.00 28.55; 2.81 10.19 27.72; 5.63 14.26 27.35; 2.91 8.15 27.32; 2.91 12.23 27.32; 0.17 10.19 27.28; 2.99 14.26 26.92; 4.54 11.93 26.08; 4.54 8.45 26.08; 1.65 11.93 25.69; 1.65 8.45 25.69; 0.10 14.26 24.84; 3.06 10.19 24.48; 0.02 8.15 24.44; 0.02 12.23 24.44; 2.75 14.26 24.41; 5.71 10.19 24.04; 4.16 12.53 23.20; 4.16 16.00 23.20; 1.27 12.53 22.81; 1.27 16.00 22.81; 2.82 10.19 21.97; 5.64 14.26 21.60; 2.91 8.15 21.57; 2.91 12.23 21.57; 0.18 10.19 21.54; 3.00 14.26 21.16; 4.55 11.93 20.33; 4.55 8.45 20.33; 1.66 11.93 19.93; 1.66 8.45 19.93; 0.11 14.26 19.08; 3.05 10.19 18.70; 0.00 8.15 18.70; 0.00 12.23 18.70; 2.76 14.26 18.66; 5.73 10.19 18.30; 4.14 12.50 17.47; 4.13 16.03 17.48; 1.28 12.52 17.06; 1.27 16.01 17.04; 2.81 10.19 16.15; 5.66 14.25 15.84; 2.88 8.14 15.80; 2.88 12.24 15.80; 0.20 10.19 15.84; 3.08 14.26 15.42; 4.68 11.99 14.72; 4.68 8.39 14.72; 1.68 12.06 14.14; 1.68 8.32 14.14; 0.18 14.25 13.01; 2.77 10.19 12.76; 5.58 8.20 13.00; 5.58 12.18 13.00; 2.76 14.26 12.89; 0.22 10.19 12.59; 3.90 12.27 12.04; 3.94 16.24 12.04; 5.54 11.81 6.10; 4.56 13.45 7.75; 5.55 11.84 9.44; 5.51 15.06 6.04; 4.54 0.42 7.69; 5.53 15.11 9.38; 2.65 13.43 6.08; 1.65 15.08 7.70; 2.63 13.49 9.40; 5.49 2.04 6.00; 4.54 3.67 7.69; 5.51 2.04 9.34; 2.62 0.40 6.02; 1.63 2.04 7.65; 2.61 0.44 9.34; 5.51 5.32 6.04; 4.56 6.93 7.75; 5.53 5.27 9.38; 2.62 3.69 6.02; 1.65 5.30 7.70; 2.61 3.64 9.34; 5.54 8.57 6.10; 4.58 10.19 7.79; 5.55 8.53 9.44; 2.65 6.95 6.08; 1.67 8.55 7.76; 2.63 6.89 9.40; 2.66 10.19 6.12; 1.67 11.83 7.76; 2.64 10.19 9.43"}, "run_times": ["structure search with the learned potential PET-MAD and D3 (240 atoms): 549 s on 16 vCPUs (AMD EPYC).", "r²SCAN+rVV10 relaxation of the stack in our DFT code (210 atoms): 797 s on 32 vCPUs (AMD EPYC).", "r²SCAN+rVV10 gating of the stack with frozen ions in our DFT code (210 atoms): 1,273 s on 60 vCPUs (Intel Xeon).", "r²SCAN+rVV10 gating of the stack with relaxed ions in our DFT code (210 atoms): 6,319 s on 60 vCPUs (Intel Xeon).", "r²SCAN+rVV10 dielectric response of the bulk crystal in our DFT code (20 atoms): 150 s on 16 vCPUs (AMD EPYC)."]}